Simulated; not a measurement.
{"property": "binding energies and charge levels of a defect pair", "host": "α-Al₂O₃", "formula": "Al2O3", "space_group": "R-3c", "defect": "Cl on a site of O next to Ge on a site of Al", "symbol": "Cl_O–Ge_Al", "method": "The defects' values and the gaps are calculated by DFT, and not measured. The main ones are the hybrid HSE06's, with PBE0's and r²SCAN's beside them where those were obtained. The program is the DFT code, a plane-wave PAW code, at 420 eV, with one mean-value k-point in each supercell. In every functional the cell is held at r²SCAN's lattice, and the host's sites and the distances between them are r²SCAN's. At each charge r²SCAN relaxed many starts in the small cell (sites, bonds made or broken, spins and random moves), and the best of those in the main cell. HSE06 then relaxed the best few at the charges that might be stable, with further starts where a carrier might settle on one atom. PBE0, whose gap is wider, relaxed HSE06's lowest states again. Charged cells have Kumagai and Oba's correction (Phys. Rev. B 89, 195205), by our own code, with the static permittivity. Band edges are the perfect crystal's in the same functional, a hybrid's from a coarse mesh plus r²SCAN's change to a fine one, and they aren't shifted to the measured gap. As a check of the size, r²SCAN's lowest structures were relaxed again in the large cell. There is no spin–orbit coupling, dispersion term or vibrational energy. Each run's spin is collinear and fixed. Open shells with no net spin were tried only on dangling bonds in a covalent crystal, or where some moments had turned over by themselves. Holes on separate anions were mostly tried only with parallel spins, so their net spin is undecided.", "known_error": "Against 60 measured levels of pairs, most of them in Si and none a deep one in an oxide, this method's HSE06 missed by 0.09 eV on average and by at most 0.42, so close levels or spins may be in the wrong order, and 14 of the 60 came out metastable or at or beyond a band's edge. Against 18 measured binding energies HSE06 missed by 0.21 eV on average and by at most 0.74, nearly always binding too strongly. Other functionals' values weren't checked against measurements. Levels in wide-gap oxides and nitrides are probably less sure, since they move with the share of exact exchange. The large cell moved about 95% of r²SCAN's levels and bindings by 0.09 eV or less, though it tends to move a layered host's further. Searching 61 defects again, with three times the random moves, found a lower state in HSE06 for 5 of them, by 0.2 to 0.5 eV, and at 7 of 183 stable charges.", "definitions": "The two parts are nearest neighbours of their kinds of site, and an interstitial lies beside its partner or on an atom beside it. A binding energy is the separate parts' energy less the pair's, so it's positive where they attract. At a fixed charge the parts share it in the cheapest way that their counted states allow, which may leave a hole (h⁺) or an electron (e⁻) to the crystal. At a given Fermi level each has its own stable charge, and electrons come and go at that level. A neutral defect is the lowest of its neutral state and its charged ones with their carriers given to the crystal, at the band's edge or self-trapped. Each charge has the lowest sites, shape and spin that were found for it, so a level may join states on unlike sites. Levels are thermodynamic. Stable charges, structures and unlabelled values are HSE06's. A level at or just beyond an edge is of a localised state, and may lie inside the real gap, above all where HSE06's is too narrow. Another functional's values are for the same charges, from its own valence band, and may lie outside its own gap. They're left out where no such state was obtained in it, or its lowest isn't counted. A state isn't counted if a carrier has over 30% of its weight spread on the far half of the atoms, so shallow, hydrogen-like levels are missing, and such a donor or acceptor shows as charged across the gap. Nor is one in which the host breaks down at an extreme charge, by joining its anions with more holes than the parts bring or by further atoms leaving their sites, though most that have a milder charge's shape do count, as do most pairs with v_O at +2. Such states weren't searched in full. A state's energy is its cell's less the perfect cell's, with its electrons exchanged at the valence band's top and no reservoir for its atoms. Its nearest atoms are in Å from its middle. An atom's moment is the spin in its share of the cell, which can be a neighbour's dangling bond's. A small v is a vacancy.", "notes_with_values_in_HSE06_unless_they_name_another_method": ["Some of these results are doubtful; see the notes after them."], "band_gap_eV": {"HSE06": 8.11, "PBE0": 8.86, "r2SCAN": 7.14}, "binding_energies": {"at_fixed_charge": [{"reaction": "Cl_O(+1) + Ge_Al(+1) → Cl_O–Ge_Al(+2)", "binding_eV": {"HSE06": -0.59, "PBE0": -0.59, "r2SCAN": -0.58, "r2SCAN_in_the_large_cell": -0.58}}, {"reaction": "Cl_O(+1) + Ge_Al(-1) → Cl_O–Ge_Al(0)", "binding_eV": {"HSE06": 1.19, "PBE0": 1.19, "r2SCAN": 1.21, "r2SCAN_in_the_large_cell": 1.24}}, {"reaction": "Cl_O(+1) + Ge_Al(-2) → Cl_O–Ge_Al(-1)", "binding_eV": {"HSE06": 1.99, "PBE0": 1.99, "r2SCAN": 2.02, "r2SCAN_in_the_large_cell": 2.03}}, {"reaction": "Cl_O(-1) + Ge_Al(-1) → Cl_O–Ge_Al(-2)", "binding_eV": {"HSE06": 2.21, "PBE0": 2.21, "r2SCAN": 2.36, "r2SCAN_in_the_large_cell": 2.4}}], "by_fermi_level_in_HSE06": [{"fermi_level": "the valence band's top", "reaction": "Cl_O(+1) + Ge_Al(+1) → Cl_O–Ge_Al(+2)", "binding_eV": {"HSE06": -0.59}}, {"fermi_level": "mid-gap", "reaction": "Cl_O(+1) + Ge_Al(+1) → Cl_O–Ge_Al(+2)", "binding_eV": {"HSE06": -0.59}}, {"fermi_level": "the conduction band's bottom", "reaction": "Cl_O(-1) + Ge_Al(-3) → Cl_O–Ge_Al(-2) + 2 e⁻", "binding_eV": {"HSE06": 1.58}}], "between_neutral_defects_in_HSE06": {"binding_eV": {"HSE06": 4.03}, "with_their_carriers_in_the_crystal": ["Cl_O(+1)"]}, "further_apart_in_r2SCAN": {"charge": 2, "about": "Some pairings beyond nearest neighbours, on the nearest pair's kinds of site, each relaxed once at its spin, with no search. A negative energy means that it's bound more strongly.", "pairings": [{"sites_apart_Å": 3.22, "energy_above_the_nearest_pair_eV": {"r2SCAN": -0.21}}, {"sites_apart_Å": 3.43, "energy_above_the_nearest_pair_eV": {"r2SCAN": -0.19}}, {"sites_apart_Å": 3.56, "energy_above_the_nearest_pair_eV": {"r2SCAN": -0.18}}, {"sites_apart_Å": 3.86, "energy_above_the_nearest_pair_eV": {"r2SCAN": -0.17}}, {"sites_apart_Å": 4.16, "energy_above_the_nearest_pair_eV": {"r2SCAN": -0.22}}, {"sites_apart_Å": 4.33, "energy_above_the_nearest_pair_eV": {"r2SCAN": -0.3}}]}}, "stable_charges_in_HSE06": [2, 0, -1, -2], "charge_transition_levels": [{"transition": "(+2/0)", "above_valence_band_eV": {"HSE06": 4.71, "PBE0": 5.09, "r2SCAN": 3.92, "r2SCAN_in_the_large_cell": 3.9}, "below_conduction_band_in_HSE06_eV": 3.4}, {"transition": "(0/-1)", "above_valence_band_eV": {"HSE06": 7.0, "PBE0": 7.39, "r2SCAN": 6.18, "r2SCAN_in_the_large_cell": 6.18}, "below_conduction_band_in_HSE06_eV": 1.11}, {"transition": "(-1/-2)", "above_valence_band_eV": {"HSE06": 7.55, "PBE0": 7.94, "r2SCAN": 6.84, "r2SCAN_in_the_large_cell": 6.81}, "below_conduction_band_in_HSE06_eV": 0.55}], "levels_of_metastable_charges_between": [{"transition": "(+2/+1)", "above_valence_band_eV": {"HSE06": 4.96, "r2SCAN": 4.1}, "below_conduction_band_in_HSE06_eV": 3.15}, {"transition": "(+1/0)", "above_valence_band_eV": {"HSE06": 4.46, "r2SCAN": 3.73}, "below_conduction_band_in_HSE06_eV": 3.64}], "parts_alone": {"Cl_O": {"stable_charges_in_HSE06": [1, -1], "charge_transition_levels": [{"transition": "(+1/-1)", "above_valence_band_eV": {"HSE06": 7.79, "PBE0": 8.17, "r2SCAN": 7.09, "r2SCAN_in_the_large_cell": 7.08}, "below_conduction_band_in_HSE06_eV": 0.32}], "levels_of_metastable_charges_between": [{"transition": "(0/-1)", "above_valence_band_eV": {"HSE06": 7.27, "PBE0": 7.66, "r2SCAN": 6.64, "r2SCAN_in_the_large_cell": 6.63}, "below_conduction_band_in_HSE06_eV": 0.84}]}, "Ge_Al": {"stable_charges_in_HSE06": [1, -1, -3], "charge_transition_levels": [{"transition": "(+1/-1)", "above_valence_band_eV": {"HSE06": 5.6, "PBE0": 5.98, "r2SCAN": 4.81, "r2SCAN_in_the_large_cell": 4.81}, "below_conduction_band_in_HSE06_eV": 2.51}, {"transition": "(-1/-3)", "above_valence_band_eV": {"HSE06": 7.79, "PBE0": 8.18, "r2SCAN": 7.04, "r2SCAN_in_the_large_cell": 7.02}, "below_conduction_band_in_HSE06_eV": 0.31}], "levels_of_metastable_charges_between": [{"transition": "(+1/0)", "above_valence_band_eV": {"HSE06": 5.94, "PBE0": 6.32, "r2SCAN": 5.1, "r2SCAN_in_the_large_cell": 5.09}, "below_conduction_band_in_HSE06_eV": 2.17}, {"transition": "(0/-1)", "above_valence_band_eV": {"HSE06": 5.26, "PBE0": 5.64, "r2SCAN": 4.53, "r2SCAN_in_the_large_cell": 4.52}, "below_conduction_band_in_HSE06_eV": 2.84}, {"transition": "(-1/-2)", "above_valence_band_eV": {"HSE06": 7.81, "PBE0": 8.19, "r2SCAN": 6.99, "r2SCAN_in_the_large_cell": 6.98}, "below_conduction_band_in_HSE06_eV": 0.3}, {"transition": "(-2/-3)", "above_valence_band_eV": {"HSE06": 7.78, "PBE0": 8.16, "r2SCAN": 7.09, "r2SCAN_in_the_large_cell": 7.06}, "below_conduction_band_in_HSE06_eV": 0.33}]}}, "states": [{"method": "HSE06", "charge": 2, "stable_for_fermi_levels_eV": [0.0, 4.71], "net_spin_μB": 0, "structure": "One Ge lies on a 6-fold site of Al, with 5 O at 1.77 to 2.01 Å and 1 Cl at 2.28 Å. One Cl lies on a 4-fold site of O, with 3 Al at 2.14 to 2.27 Å, 1 Ge at 2.28 Å and 8 O at 2.65 to 2.77 Å. Those two atoms are 2.28 Å apart.", "energy_eV": {"HSE06": -4269.719}, "of_which_Kumagai_Oba_correction_eV": 0.962, "nearest_atoms": ["Ge -0.43 0.76 0.73", "Cl 0.43 -0.76 -0.73", "O -1.18 2.17 1.50", "O -1.28 -0.71 1.45", "O 1.25 0.56 1.49", "O 0.30 1.90 -0.65", "O -1.83 0.64 -0.70", "Al 2.31 -0.81 0.29", "Al -0.54 -2.42 -1.70", "Al -0.50 0.69 -2.22"], "next_state_found": {"method": "HSE06", "higher_by_eV": {"HSE06": 0.21}, "net_spin_μB": 0, "structure": "One Ge lies 0.35 Å from a 6-fold site of Al, with 5 O at 1.78 to 1.98 Å and 1 Cl at 2.16 Å. One Cl lies on a 4-fold site of O, with 3 Al at 2.14 to 2.27 Å, 1 Ge at 2.16 Å and 8 O at 2.63 to 2.76 Å. Those two atoms are 2.16 Å apart."}}, {"method": "HSE06", "charge": 1, "stable_for_fermi_levels_eV": null, "net_spin_μB": 1, "structure": "One Cl lies on a 4-fold site of O, with 3 Al at 2.13 to 2.25 Å, 1 Ge at 2.37 Å and 6 O at 2.68 to 2.74 Å. One Ge lies on a 6-fold site of Al, with 5 O at 1.83 to 2.20 Å and 1 Cl at 2.37 Å. Those two atoms are 2.37 Å apart. Its largest moments, in μB, are 0.38 on Ge, 0.13 on O, 0.12 on O and 0.11 on O.", "energy_eV": {"HSE06": -4264.763}, "of_which_Kumagai_Oba_correction_eV": 0.314}, {"method": "HSE06", "charge": 0, "stable_for_fermi_levels_eV": [4.71, 7.0], "net_spin_μB": 0, "structure": "One Ge lies 0.49 Å from a 6-fold site of Al, with 5 O at 1.94 to 2.42 Å and 1 Cl at 2.47 Å. One Cl lies on a 4-fold site of O, with 3 Al at 2.13 to 2.24 Å, 1 Ge at 2.47 Å and 5 O at 2.70 to 2.74 Å. Those two atoms are 2.47 Å apart.", "energy_eV": {"HSE06": -4260.299}, "of_which_Kumagai_Oba_correction_eV": 0, "nearest_atoms": ["Ge -0.42 0.75 0.89", "Cl 0.42 -0.75 -0.89", "O -1.32 2.42 1.27", "O -1.46 -0.99 1.27", "Al -0.51 -2.36 -1.91", "O 1.66 0.46 1.34", "Al 2.33 -0.78 0.12", "Al -0.48 0.75 -2.28", "O 0.32 1.99 -1.03", "O -1.92 0.63 -1.01"]}, {"method": "HSE06", "charge": -1, "stable_for_fermi_levels_eV": [7.0, 7.55], "net_spin_μB": 1, "structure": "One Cl lies on a 4-fold site of O, with 3 Al at 2.12 to 2.22 Å, 1 Ge at 2.64 Å and 4 O at 2.69 to 2.74 Å. One Ge lies 0.89 Å from a 6-fold site of Al, with 3 O at 2.00 to 2.09 Å and 1 Cl at 2.64 Å. Those two atoms are 2.64 Å apart. Its largest moments, in μB, are 0.53 on Ge.", "energy_eV": {"HSE06": -4253.3}, "of_which_Kumagai_Oba_correction_eV": 0.02, "nearest_atoms": ["Cl 0.79 -0.03 1.06", "Ge -0.79 0.03 -1.06", "O -2.79 0.09 -1.04", "O 0.15 -1.79 -1.03", "O 0.44 1.72 -1.11", "Al 1.77 -1.57 2.15", "Al 1.81 1.62 0.14", "Al -0.92 -0.02 2.48"]}, {"method": "HSE06", "charge": -2, "stable_for_fermi_levels_eV": [7.55, 8.11], "net_spin_μB": 0, "structure": "One Cl lies on a 4-fold site of O, with 3 Al at 2.11 to 2.22 Å, 1 Ge at 2.65 Å and 3 O at 2.71 to 2.73 Å. One Ge lies 0.84 Å from a 6-fold site of Al, with 3 O at 2.05 to 2.11 Å, 1 Al at 2.46 Å and 1 Cl at 2.65 Å. Those two atoms are 2.65 Å apart.", "energy_eV": {"HSE06": -4245.747}, "of_which_Kumagai_Oba_correction_eV": 0.354, "nearest_atoms": ["Cl 0.81 -0.04 1.05", "Ge -0.81 0.04 -1.05", "O -2.86 0.07 -1.12", "O 0.17 -1.79 -1.08", "O 0.47 1.70 -1.18", "Al 1.79 -1.58 2.11", "Al 1.82 1.60 0.09", "Al -0.90 -0.03 2.46", "Al -0.76 -0.03 -3.51"]}, {"method": "HSE06", "charge": -3, "stable_for_fermi_levels_eV": null, "net_spin_μB": 1, "structure": "One Cl lies on a 4-fold site of O, with 3 Al at 2.12 to 2.24 Å, 1 Ge at 2.66 Å and 3 O at 2.69 to 2.74 Å. One Ge lies 0.86 Å from a 6-fold site of Al, with 3 O at 2.05 to 2.42 Å, 3 Al at 2.39 to 2.56 Å and 1 Cl at 2.66 Å. Those two atoms are 2.66 Å apart. Of the host's other atoms, these have drawn apart: O–Al from 1.97 to 2.59 Å. Its largest moments, in μB, are 0.43 on Ge and 0.12 on Al.", "energy_eV": {"HSE06": -4237.198}, "of_which_Kumagai_Oba_correction_eV": 1.037}, {"method": "HSE06", "charge": -4, "stable_for_fermi_levels_eV": null, "net_spin_μB": 0, "structure": "One Cl lies between the sites, with 1 Ge at 2.18 Å, 5 Al at 2.20 to 2.84 Å and 6 O at 2.30 to 2.83 Å. One Ge lies 0.93 Å from a 4-fold site of O, with 1 Cl at 2.18 Å, 5 Al at 2.41 to 2.85 Å and 6 O at 2.42 to 2.89 Å. A 6-fold site of Al is empty, 2.26 Å from the Cl and 1.21 Å from the Ge. Those two atoms are 2.18 Å apart. Of the host's other atoms, these have drawn apart: O–Al from 1.97 to 2.75 Å.", "energy_eV": {"HSE06": -4229.371}, "of_which_Kumagai_Oba_correction_eV": 1.934}], "search": {"charges_tried": [-6, -5, -4, -3, -2, -1, 0, 1, 2, 3, 4], "r2SCAN_relaxations_in_the_small_cell": 514, "r2SCAN_relaxations_in_the_main_cell": 52, "HSE06_relaxations": 21}, "host_crystal": {"lattice": "relaxed in r²SCAN", "primitive_cell_Å": ["-4.7587 0.0000 0.0000", "2.3794 -4.1212 0.0000", "-2.3794 1.3737 4.3315"], "atoms_Å": ["Al -4.7587 0.0000 1.9243", "Al 0.0000 -2.7474 2.4072", "Al -2.3794 -1.3737 0.2415", "Al -2.3794 -1.3737 4.0901", "O -3.3008 0.0000 3.2487", "O -1.4579 -2.7474 1.0829", "O -3.1083 -2.8586 3.2487", "O -1.6504 0.1112 1.0829", "O -0.7289 -1.2626 3.2487", "O -4.0298 -1.4849 1.0829"], "static_permittivity_in_r2SCAN_xx_yy_zz": [9.3, 9.3, 11.3], "supercells": {"small": {"atoms": 80, "nearest_image_Å": 9.5}, "main": {"atoms": 190, "nearest_image_Å": 12.7, "matrix": [[-2, -3, -1], [0, 2, -1], [3, 0, -1]], "k_point": [0.23, -0.23, -0.25]}, "large": {"atoms": 380, "nearest_image_Å": 16.1}}}, "notes_on_the_results": {"notes_with_values_in_HSE06_unless_they_name_another_method": ["Cl_O(-1) has more of the host's atoms off their sites than at +1, so its further carriers may be held by the rearranged host as much as by the defect.", "Ge_Al(-3) has more electrons than such parts usually hold, near the conduction band, so some may be the host's own."]}, "run_times": ["search of many r²SCAN relaxations, four at a time, in the small cell, 15 runs (80 atoms): 298 to 959 s each on 16 vCPUs (AMD EPYC).", "r²SCAN relaxation, in the main cell, 59 runs: 32 to 294 s each on 8 vCPUs (AMD EPYC, Intel Xeon).", "HSE06 band edges, in the primitive cell (10 atoms): 9 s on 32 vCPUs (AMD EPYC).", "r²SCAN band edges, in the primitive cell, 2 runs (10 atoms): 8 to 29 s each on 32 vCPUs (AMD EPYC).", "HSE06 relaxation, in the main cell, 22 runs: 5 to 14 s each on one H100.", "r²SCAN relaxation, in the large cell: 32 s on 32 vCPUs (AMD EPYC).", "r²SCAN relaxation, in the large cell, 5 runs: 5 to 8 s each on one H100.", "PBE0 relaxation, in the main cell, 6 runs: 5 to 7 s each on one H100.", "PBE0 band edges, in the primitive cell (10 atoms): 10 s on 32 vCPUs (AMD EPYC)."]}